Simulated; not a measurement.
{"material": "amorphous SiO₂/largely crystalline HfO₂ with an oxide layer of Al, at 10.9×10¹⁴ cations/cm²", "family": "thinner and thicker dipole layers between amorphous silica and largely crystalline hafnia", "design": {"dopant": "Al", "codopant": null, "share": 50, "cations": 12}, "added_cations_1e14_per_cm2": {"Al": 10.88}, "method": "Learned potentials made this structure. NEP89 quenched the two films, and PET-MAD relaxed them, and then, with every mass set to 25 u, melted the middle of the stack at 5000 K, held it at 3200 K for 4.5 ps, cooled it to 1400 K in 9 ps and then to 100 K, and relaxed it. r²SCAN at 500 eV (PAW, Γ point, dipole correction) then relaxed it for up to 12 steps, towards 0.12 eV/Å. Atoms tagged 0 stayed where the potentials put them, and those tagged 2 moved as one body. The undoped stacks' and crystalline oxides' values were calculated beforehand in the DFT code, with the same PAW files. A threshold shift is the vacuum step of a blank, which is the same stack with a layer of HfO₂, less this stack's. The blank's layer has as many cations as this one. What HSE06 adds to the blank is taken from a blank with eight. No cell was tested for whether bonds still join the silica to the hafnia.", "check_against_measurements": "At this dose the method failed its check. With La, Al and Y, mean shifts from the blank were 0.37 V off, where predicting no shift gives 0.29, though the three came out in the measured order. From the stack with no layer, which wasn't the check's zero, they were 0.20 V off. The measured values were interpolated or scaled from other doses, and the other elements and quantities are unchecked at this one. Measured with Al alone, in other stacks: +40 mV for each 10¹⁴/cm² (Suarez-Segovia et al., IEEE Electron Device Letters), and +0.12 V for 0.56 nm of its oxide (Zheng et al., IEEE Transactions on Electron Devices, 2022).", "limits": "There is no silicon channel, gate metal or fixed charge, and the layer was put at the interface by hand. The potentials have no explicit long-range electrostatics. PET-MAD's energies favour large dipoles more than r²SCAN's do, so it probably exaggerates differences between layers. The slab's free faces can set its gap. The melt's height is fixed by an assumed volume for each oxide, which the added thickness mostly repeats.", "note": "This is one small glass. Its step scatters from glass to glass by 0.6 to 1.2 V, depending on the layer, so only the mean of many is a prediction. A state's shares are as the DFT code divides it among the atoms, and another division would give other shares.", "zero_of_the_shifts": "The blank only adds HfO₂ to HfO₂, which should shift nothing, yet its vacuum step lies 0.41 ± 0.05 V from that of the stack with no layer, for an unknown cause. So the zero of these shifts is unsure by about that much, and those from the blank were mostly more negative than the measured ones.", "threshold_shift_of_all_cells_V": {"mean": 0.295, "standard_error": 0.088, "cells": 125, "mean_from_the_stack_with_no_layer": 0.718}, "r2SCAN": {"vacuum_step_hafnia_less_silica_eV": -2.219, "slab_gap_eV": 3.856, "highest_filled_state_shares": {"O": 0.96, "Si": 0.04, "Hf": 0.0, "Al": 0.0}, "lowest_empty_state_shares": {"O": 0.39, "Si": 0.0, "Hf": 0.61, "Al": 0.0}, "threshold_shift_V": 0.502, "largest_force_left_eV_per_angstrom": 0.107, "dopants": {"Al": {"effective_coordination_number": 3.97, "oxygen_bond_angstrom": 1.783, "share_of_its_oxygens_on_Si": 0.33, "share_of_its_oxygens_on_Hf": 0.47}}, "Si_O_Si_bridges": 43, "oxygens_on_one_Si": 10, "O_O_bonds": 0}, "structure_from_the_learned_potentials": {"cell_angstrom": [10.5, 10.5, 29.0], "elements": "O O Si O O O O O O Si Si Si Si O O Si O Si O O O Si Si O O Si O O Si O O O O Si O Si Si O O Si O O O O O O O O Si O O O Si O O O O Si Si Si Si O Si Si O O O O O Si O O Hf O O Hf O Hf Hf O O O Hf Hf O O Hf O Hf O Hf O O O Hf O Hf O O O O O Hf O O O O O O O O O O O O O O O O Hf O O Hf Hf O O O Hf O O Hf Hf O O O Hf O O Hf Hf O Hf Hf Hf O Al O O Al O Al O Al O O O O O Al Al O Al O O Al Al O Al O Al O O Al O", "tags": "110010010100100011101110111010101001111001101001011001010110000100111010212121212121211122222212111112212222111211112111111211222211222212212122111111111111111111111111111111", "positions_angstrom": [[1.465, 4.072, 11.244], [4.441, 8.588, 9.585], [0.344, 5.976, 5.945], [9.718, 9.804, 5.134], [3.52, 3.892, 9.732], [4.152, 6.838, 7.632], [7.251, 0.693, 5.018], [9.896, 5.154, 10.269], [0.529, 8.757, 7.252], [6.154, 0.74, 10.727], [0.458, 9.596, 8.625], [3.5, 6.407, 6.205], [6.036, 5.724, 11.629], [6.832, 5.11, 6.495], [0.654, 3.058, 7.677], [5.507, 4.121, 6.364], [6.87, 10.444, 9.504], [9.514, 8.677, 10.964], [7.788, 5.6, 8.843], [6.113, 8.684, 7.638], [2.034, 1.912, 9.789], [5.068, 3.59, 9.488], [8.498, 5.915, 10.263], [4.323, 5.068, 5.748], [9.365, 1.067, 13.553], [1.831, 9.035, 11.222], [3.749, 3.602, 15.804], [5.189, 3.599, 7.872], [0.67, 2.065, 8.965], [5.562, 2.706, 5.492], [7.648, 5.561, 11.586], [8.28, 10.356, 7.221], [5.55, 2.132, 10.12], [6.818, 10.139, 7.905], [4.544, 0.043, 5.102], [2.618, 3.074, 10.753], [3.131, 7.356, 15.867], [5.152, 10.112, 11.474], [9.699, 9.569, 9.628], [5.759, 1.071, 5.655], [3.595, 9.379, 7.252], [5.661, 7.339, 11.509], [7.196, 10.181, 14.121], [9.48, 6.137, 6.875], [4.724, 2.693, 18.276], [8.721, 3.647, 7.225], [3.735, 7.748, 5.243], [1.718, 9.145, 9.589], [0.486, 8.895, 5.618], [10.084, 2.563, 10.097], [8.68, 7.484, 10.349], [1.92, 6.02, 6.423], [4.563, 8.34, 8.056], [7.184, 1.116, 11.95], [1.916, 9.595, 5.174], [5.669, 4.832, 10.333], [0.292, 7.362, 5.049], [4.663, 8.553, 11.149], [8.198, 0.222, 12.892], [8.717, 0.44, 5.75], [3.476, 9.358, 5.624], [0.119, 4.393, 5.466], [10.071, 3.192, 6.461], [10.377, 3.848, 11.093], [9.642, 1.796, 5.748], [0.574, 0.648, 8.248], [3.177, 8.248, 11.732], [3.345, 2.431, 12.005], [5.484, 10.014, 15.723], [8.234, 5.179, 7.362], [9.759, 6.434, 14.12], [5.866, 0.78, 7.251], [6.528, 5.856, 22.455], [1.679, 3.021, 17.887], [4.78, 6.97, 22.164], [6.403, 6.878, 18.499], [6.527, 4.483, 23.927], [4.92, 4.019, 19.906], [1.281, 3.193, 23.555], [4.49, 7.694, 19.094], [3.03, 4.484, 23.926], [6.484, 0.348, 20.383], [8.28, 8.443, 23.551], [3.096, 1.536, 18.655], [1.282, 9.698, 21.969], [9.74, 8.534, 19.473], [8.159, 4.287, 19.796], [9.562, 7.062, 16.51], [3.028, 5.856, 22.453], [3.029, 9.733, 23.927], [10.029, 0.61, 22.451], [10.029, 4.486, 23.928], [3.03, 2.043, 23.982], [6.53, 7.293, 23.98], [1.089, 9.588, 19.874], [1.281, 4.447, 21.971], [10.073, 6.814, 18.503], [10.122, 5.599, 20.293], [1.036, 4.197, 14.96], [3.248, 6.231, 17.109], [4.568, 10.485, 18.344], [8.278, 4.448, 21.972], [8.28, 3.192, 23.555], [10.038, 0.436, 20.343], [10.03, 2.045, 23.979], [3.028, 7.292, 23.978], [4.78, 1.721, 22.165], [10.03, 7.296, 23.979], [3.038, 8.768, 16.575], [8.821, 4.356, 15.159], [7.73, 3.313, 17.51], [8.278, 9.697, 21.967], [6.824, 8.428, 19.746], [1.223, 0.42, 18.369], [6.645, 3.115, 20.115], [2.992, 0.065, 20.285], [8.279, 6.972, 22.164], [2.977, 5.559, 20.101], [6.49, 5.653, 20.367], [5.807, 3.666, 16.811], [1.601, 7.846, 19.011], [8.244, 5.908, 18.489], [10.083, 1.572, 18.164], [6.529, 0.607, 22.455], [6.802, 8.059, 16.993], [2.965, 2.967, 20.141], [10.029, 9.736, 23.921], [1.28, 8.443, 23.551], [4.779, 9.694, 21.97], [1.281, 1.724, 22.164], [8.222, 9.918, 19.823], [1.279, 4.19, 19.788], [4.78, 4.445, 21.969], [6.53, 2.043, 23.981], [6.53, 9.734, 23.926], [4.78, 8.44, 23.554], [9.842, 1.768, 16.116], [8.279, 1.724, 22.164], [3.029, 0.607, 22.455], [2.047, 4.572, 16.506], [1.279, 6.973, 22.163], [5.029, 9.478, 19.945], [10.028, 5.858, 22.455], [4.78, 3.192, 23.553], [8.516, 0.445, 18.18], [3.145, 2.036, 15.197], [1.732, 1.405, 14.301], [1.704, 6.908, 15.268], [5.743, 6.196, 14.48], [4.417, 7.217, 14.927], [6.724, 8.776, 15.397], [5.353, 5.105, 18.209], [4.093, 10.075, 16.729], [0.082, 9.43, 15.02], [8.644, 9.429, 12.072], [7.176, 7.316, 14.497], [3.2, 1.066, 16.608], [9.794, 3.814, 12.567], [10.148, 4.685, 14.005], [8.376, 2.82, 15.888], [9.938, 3.134, 19.466], [8.348, 6.129, 15.358], [0.446, 8.272, 11.634], [6.697, 2.252, 15.378], [2.845, 1.051, 12.878], [0.113, 7.694, 15.093], [5.485, 5.267, 13.056], [0.102, 0.658, 14.732], [1.931, 10.431, 11.989], [3.003, 6.805, 18.814], [4.278, 1.211, 14.061], [1.014, 5.41, 18.123], [5.914, 0.853, 14.633], [6.504, 5.301, 15.805]]}, "structure_after_r2SCAN": {"cell_angstrom": [10.5, 10.5, 29.0], "elements": "O O Si O O O O O O Si Si Si Si O O Si O Si O O O Si Si O O Si O O Si O O O O Si O Si Si O O Si O O O O O O O O Si O O O Si O O O O Si Si Si Si O Si Si O O O O O Si O O Hf O O Hf O Hf Hf O O O Hf Hf O O Hf O Hf O Hf O O O Hf O Hf O O O O O Hf O O O O O O O O O O O O O O O O Hf O O Hf Hf O O O Hf O O Hf Hf O O O Hf O O Hf Hf O Hf Hf Hf O Al O O Al O Al O Al O O O O O Al Al O Al O O Al Al O Al O Al O O Al O", "tags": "110010010100100011101110111010101001111001101001011001010110000100111010212121212121211122222212111112212222111211112111111211222211222212212122111111111111111111111111111111", "positions_angstrom": [[1.398, 4.048, 11.277], [4.399, 8.555, 9.585], [0.344, 5.976, 5.945], [9.718, 9.804, 5.134], [3.509, 3.905, 9.814], [4.152, 6.838, 7.632], [7.251, 0.693, 5.018], [9.849, 5.163, 10.332], [0.529, 8.757, 7.252], [6.065, 0.694, 10.72], [0.458, 9.596, 8.625], [3.5, 6.407, 6.205], [5.984, 5.685, 11.629], [6.832, 5.11, 6.495], [0.654, 3.058, 7.677], [5.507, 4.121, 6.364], [6.836, 10.428, 9.512], [9.434, 8.674, 10.939], [7.777, 5.564, 8.847], [6.113, 8.684, 7.638], [2.019, 1.928, 9.788], [5.038, 3.562, 9.487], [8.45, 5.919, 10.27], [4.323, 5.068, 5.748], [9.154, 0.943, 13.629], [1.743, 8.976, 11.217], [3.453, 3.466, 15.873], [5.189, 3.599, 7.872], [0.658, 2.067, 8.959], [5.562, 2.706, 5.492], [7.604, 5.611, 11.612], [8.28, 10.356, 7.221], [5.462, 2.086, 10.122], [6.818, 10.139, 7.905], [4.544, 0.043, 5.102], [2.571, 3.069, 10.792], [2.838, 7.162, 15.924], [5.07, 10.063, 11.468], [9.692, 9.602, 9.64], [5.759, 1.071, 5.655], [3.595, 9.379, 7.252], [5.56, 7.289, 11.539], [6.975, 10.046, 14.135], [9.48, 6.137, 6.875], [4.42, 2.523, 18.324], [8.721, 3.647, 7.225], [3.735, 7.748, 5.243], [1.688, 9.099, 9.59], [0.486, 8.895, 5.618], [10.053, 2.557, 10.073], [8.62, 7.495, 10.266], [1.92, 6.02, 6.423], [4.563, 8.34, 8.056], [7.054, 1.05, 11.984], [1.916, 9.595, 5.174], [5.698, 4.781, 10.319], [0.292, 7.362, 5.049], [4.58, 8.506, 11.149], [8.009, 0.107, 12.922], [8.717, 0.44, 5.75], [3.476, 9.358, 5.624], [0.119, 4.393, 5.466], [10.071, 3.192, 6.461], [10.312, 3.821, 11.1], [9.642, 1.796, 5.748], [0.574, 0.648, 8.248], [3.093, 8.204, 11.731], [3.214, 2.384, 12.071], [5.211, 9.868, 15.713], [8.234, 5.179, 7.362], [9.483, 6.288, 14.186], [5.866, 0.78, 7.251], [6.176, 5.676, 22.502], [1.366, 2.882, 17.947], [4.427, 6.789, 22.21], [6.065, 6.729, 18.532], [6.174, 4.302, 23.974], [4.598, 3.85, 19.951], [0.928, 3.012, 23.602], [4.152, 7.522, 19.179], [2.678, 4.303, 23.972], [6.136, 0.181, 20.429], [7.927, 8.262, 23.597], [2.776, 1.379, 18.691], [0.929, 9.517, 22.015], [9.407, 8.394, 19.504], [7.825, 4.127, 19.822], [9.232, 6.92, 16.571], [2.676, 5.676, 22.499], [2.676, 9.552, 23.974], [9.677, 0.429, 22.498], [9.677, 4.305, 23.974], [2.677, 1.862, 24.028], [6.177, 7.112, 24.026], [0.745, 9.441, 19.912], [0.928, 4.266, 22.018], [9.747, 6.661, 18.564], [9.782, 5.442, 20.34], [0.73, 4.017, 15.027], [2.963, 6.075, 17.193], [4.233, 10.301, 18.372], [7.925, 4.267, 22.019], [7.927, 3.012, 23.601], [9.692, 0.28, 20.392], [9.677, 1.864, 24.026], [2.676, 7.111, 24.024], [4.427, 1.54, 22.211], [9.677, 7.115, 24.025], [2.79, 8.602, 16.573], [8.531, 4.191, 15.163], [7.452, 3.179, 17.562], [7.925, 9.516, 22.014], [6.49, 8.275, 19.774], [0.887, 0.269, 18.415], [6.32, 2.953, 20.174], [2.657, -0.094, 20.332], [7.926, 6.791, 22.21], [2.628, 5.406, 20.161], [6.137, 5.485, 20.415], [5.503, 3.512, 16.857], [1.27, 7.694, 19.075], [7.906, 5.779, 18.558], [9.745, 1.421, 18.223], [6.176, 0.426, 22.501], [6.456, 7.927, 17.035], [2.634, 2.8, 20.188], [9.676, 9.555, 23.967], [0.928, 8.262, 23.598], [4.426, 9.514, 22.016], [0.928, 1.543, 22.211], [7.876, 9.765, 19.861], [0.947, 4.025, 19.829], [4.428, 4.264, 22.016], [6.178, 1.862, 24.027], [6.177, 9.553, 23.972], [4.427, 8.26, 23.6], [9.557, 1.616, 16.18], [7.926, 1.543, 22.21], [2.676, 0.426, 22.502], [1.726, 4.441, 16.554], [0.926, 6.792, 22.209], [4.683, 9.316, 19.987], [9.676, 5.677, 22.502], [4.428, 3.011, 23.6], [8.185, 0.285, 18.219], [2.87, 1.904, 15.251], [1.478, 1.287, 14.328], [1.376, 6.703, 15.409], [5.476, 6.044, 14.492], [4.062, 6.936, 14.926], [6.478, 8.651, 15.438], [5.053, 4.93, 18.25], [3.817, 9.93, 16.729], [-0.162, 9.282, 15.096], [8.517, 9.358, 12.067], [6.893, 7.184, 14.555], [2.894, 0.911, 16.644], [9.669, 3.711, 12.55], [9.881, 4.542, 14.032], [8.093, 2.675, 15.936], [9.609, 2.978, 19.53], [8.054, 5.966, 15.383], [0.348, 8.223, 11.621], [6.429, 2.091, 15.439], [2.627, 1.013, 12.9], [-0.185, 7.542, 15.173], [5.397, 5.163, 13.02], [-0.129, 0.514, 14.801], [1.795, 10.375, 11.979], [2.666, 6.649, 18.878], [4.022, 1.099, 14.12], [0.694, 5.268, 18.175], [5.665, 0.713, 14.641], [6.221, 5.143, 15.834]]}, "run_times": ["melt and quench of 2 cells with the learned potential PET-MAD, 64 runs (174 atoms): 3,056 to 6,190 s each on 4 vCPUs (AMD EPYC).", "r²SCAN relaxation, 128 runs (174 atoms): 103 to 1,002 s each on 16 vCPUs (AMD EPYC, Intel Xeon).", "HSE06 single point, 4 runs (174 atoms): 357 to 930 s each on 16 vCPUs (AMD EPYC, Intel Xeon)."]}